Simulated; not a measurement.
{"series": "abstraction by a radical, as the reaction changes (crystal: InN; face: (0001); cover of the other sites: H; at a surface In atom, with one top atom in four uncovered)", "what_changes": "the reaction", "about": "These values are gathered from the members' own records, and the series may have further members that aren't given here. A pair of members is compared in the methods that have both. The methods disagree on it if two put it in opposite orders, each by more than any stated margin, and it's otherwise too close to tell if one is within that margin. Signs are counted likewise. A percentage is null where the mean size is within the margin. Agreement between methods doesn't show that they're right.", "quantities": [{"quantity": "the largest rise on the whole way from the reactants to the products, any desorption included, in eV", "methods_and_checks": ["Plane-wave PAW DFT on slabs in the DFT code, with no zero-point terms. A learned potential proposed the structures, r²SCAN+rVV10 converged them, and any other method is a single point on those. This sort of step missed our check against measurements. Against 3 measured activation energies for an H atom to take hydrogen from silicon or diamond, with zero-point terms added and the lowest of our mechanisms for each, r²SCAN+rVV10 was off by 0.15 eV on average (131% of their mean size), and too low in each. Most of that error is diamond's, as silicon has almost no barrier. RPBE has no dispersion term, so can put a state that dispersion binds, as it does a large adsorbed molecule, far too high. The methods' agreement is therefore also counted without it."], "members": [{"member": "CH₃(g) + H* → CH₄(g)", "note": "No saddle was found. Its own record lists a doubt. One of its states has partly filled levels, and so no true spin state.", "r²SCAN+rVV10": 0.32, "HSE06-D3(BJ)": 0.34, "rev-vdW-DF2": 0.22, "RPBE": 0.0}, {"member": "H(g) + H* → H₂(g)", "note": "No saddle was found. Its own record lists a doubt. One of its states has partly filled levels, and so no true spin state.", "r²SCAN+rVV10": 0.16, "HSE06-D3(BJ)": 0.18, "rev-vdW-DF2": 0.11, "RPBE": 0.0}, {"member": "NH₂(g) + H* → NH₃(g)", "note": "No saddle was found. Its own record lists a doubt. One of its states has partly filled levels, and so no true spin state.", "r²SCAN+rVV10": 1.51, "HSE06-D3(BJ)": 1.52, "rev-vdW-DF2": 1.32, "RPBE": 0.88}], "agreement": {"margin": 0.03, "all methods but RPBE": {"on_each_member's_sign": {"agree": 3, "disagree": 0}, "on_each_pair's_order": {"agree": 3, "disagree": 0}}, "all methods": {"on_each_member's_sign": {"agree": 1, "disagree": 0, "too_close_to_tell": 2}, "on_each_pair's_order": {"agree": 2, "disagree": 0, "too_close_to_tell": 1}}, "HSE06-D3(BJ) against r²SCAN+rVV10": {"on_each_member's_sign": {"agree": 3, "disagree": 0}, "on_each_pair's_order": {"agree": 3, "disagree": 0}, "mean_difference": 0.0167, "mean_absolute_difference_as_percent_of_the_mean_size": 2.5, "mean_absolute_difference_in_changes_between_members_as_percent_of_their_mean_size": 0.7}, "rev-vdW-DF2 against r²SCAN+rVV10": {"on_each_member's_sign": {"agree": 3, "disagree": 0}, "on_each_pair's_order": {"agree": 3, "disagree": 0}, "mean_difference": -0.113, "mean_absolute_difference_as_percent_of_the_mean_size": 17.1, "mean_absolute_difference_in_changes_between_members_as_percent_of_their_mean_size": 10.4}, "RPBE against r²SCAN+rVV10": {"on_each_member's_sign": {"agree": 1, "disagree": 0, "too_close_to_tell": 2}, "on_each_pair's_order": {"agree": 2, "disagree": 0, "too_close_to_tell": 1}, "mean_difference": -0.37, "mean_absolute_difference_as_percent_of_the_mean_size": 55.8, "mean_absolute_difference_in_changes_between_members_as_percent_of_their_mean_size": 34.8}}}, {"quantity": "the reaction energy, in eV", "methods_and_checks": ["Plane-wave PAW DFT on slabs in the DFT code, with no zero-point terms. A learned potential proposed the structures, r²SCAN+rVV10 converged them, and any other method is a single point on those. This sort of step missed our check against measurements. Against 3 measured activation energies for an H atom to take hydrogen from silicon or diamond, with zero-point terms added and the lowest of our mechanisms for each, r²SCAN+rVV10 was off by 0.15 eV on average (131% of their mean size), and too low in each. Most of that error is diamond's, as silicon has almost no barrier. RPBE has no dispersion term, so can put a state that dispersion binds, as it does a large adsorbed molecule, far too high. The methods' agreement is therefore also counted without it."], "members": [{"member": "CH₃(g) + H* → CH₄(g)", "note": "Its own record lists a doubt. One of its states has partly filled levels, and so no true spin state.", "r²SCAN+rVV10": -2.15, "HSE06-D3(BJ)": -2.22, "rev-vdW-DF2": -2.39, "RPBE": -2.34}, {"member": "H(g) + H* → H₂(g)", "note": "Its own record lists a doubt. One of its states has partly filled levels, and so no true spin state.", "r²SCAN+rVV10": -2.14, "HSE06-D3(BJ)": -2.01, "rev-vdW-DF2": -2.36, "RPBE": -2.25}, {"member": "NH₂(g) + H* → NH₃(g)", "note": "Its own record lists a doubt. One of its states has partly filled levels, and so no true spin state.", "r²SCAN+rVV10": -2.28, "HSE06-D3(BJ)": -2.34, "rev-vdW-DF2": -2.53, "RPBE": -2.43}], "agreement": {"margin": 0.03, "all methods but RPBE": {"on_each_member's_sign": {"agree": 3, "disagree": 0}, "on_each_pair's_order": {"agree": 2, "disagree": 0, "too_close_to_tell": 1}}, "all methods": {"on_each_member's_sign": {"agree": 3, "disagree": 0}, "on_each_pair's_order": {"agree": 2, "disagree": 0, "too_close_to_tell": 1}}, "HSE06-D3(BJ) against r²SCAN+rVV10": {"on_each_member's_sign": {"agree": 3, "disagree": 0}, "on_each_pair's_order": {"agree": 2, "disagree": 0, "too_close_to_tell": 1}, "mean_difference": 0.0, "mean_absolute_difference_as_percent_of_the_mean_size": 4.0, "mean_absolute_difference_in_changes_between_members_as_percent_of_their_mean_size": 142.9}, "rev-vdW-DF2 against r²SCAN+rVV10": {"on_each_member's_sign": {"agree": 3, "disagree": 0}, "on_each_pair's_order": {"agree": 2, "disagree": 0, "too_close_to_tell": 1}, "mean_difference": -0.237, "mean_absolute_difference_as_percent_of_the_mean_size": 10.8, "mean_absolute_difference_in_changes_between_members_as_percent_of_their_mean_size": 21.4}, "RPBE against r²SCAN+rVV10": {"on_each_member's_sign": {"agree": 3, "disagree": 0}, "on_each_pair's_order": {"agree": 2, "disagree": 0, "too_close_to_tell": 1}, "mean_difference": -0.15, "mean_absolute_difference_as_percent_of_the_mean_size": 6.8, "mean_absolute_difference_in_changes_between_members_as_percent_of_their_mean_size": 57.1}}}]}